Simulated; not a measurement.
{"formula": "Ba3(PO4)2", "space_group": "R-3m", "property": "point defect", "of": {"defect": "interstitial O"}, "method": {"name": "DD-RSH-CAM supercell at one k-point, with the atoms held where r²SCAN left them after a search in PBEsol, and corrected for its size", "program": "VASP 6.6.1, with our DFT code for the band gap and the permittivities, and pydefect 0.10.1 for the correction", "known_error": "This sort of defect wasn't checked systematically, but donors' levels deeper than 0.1 eV were 0.4 eV from measured ones on average, and anion vacancies' 0.2 eV."}, "notes": ["Charges from +2 to −2 were calculated, in a supercell of 52 atoms whose images lie 9.6 Å apart. There, at one mean-value k-point, away from Γ, VASP relaxed 16 defect structures with PBEsol, and then, with r²SCAN, the best at each charge that the defect held. A relaxation stops, often at its first step in the second functional, once it is predicted to gain under 4 meV more in the first or 8 meV in the second, and that gain is counted. One that runs out of steps may have up to 50 meV left. The size correction (after Kumagai and Oba) uses a static permittivity of 9.8 to 15.7 by axis.", "Each charge's spin was chosen at a k-point that splits degenerate levels, and in PBEsol unless another came close there, so a higher one may be the true one. Only its likeliest places were calculated, so a lower one may have been missed. Only the nearest neighbours are listed, so longer bonds may be left out.", "The remaining notes are on the crystal's structure and ground state.", "The gap in r²SCAN is typically 20 to 30% too narrow, by our tests."], "caution": "Some of these results are doubtful; see the notes after them.", "structure": {"cell": {"a": 5.613, "c": 21.063}, "sites": [["Ba", "3a", 0, 0, 0], ["Ba", "6c", 0, 0, 0.2088], ["P", "6c", 0, 0, 0.4075], ["O", "6c", 0, 0, 0.3345], ["O", "18h", 0.1501, 0.8499, 0.5674]], "relaxed_in": "r²SCAN", "starting_structure": "a measured one from the Crystallography Open Database"}, "values": {"host_band_gap_eV": 9.05, "stable_charges": [2, 1, 0, -1, -2], "transition_levels": [{"charges": "+2/+1", "above_valence_band_eV": 1.86, "below_conduction_band_eV": 7.2}, {"charges": "+1/0", "above_valence_band_eV": 2.29, "below_conduction_band_eV": 6.76}, {"charges": "0/-1", "above_valence_band_eV": 4.54, "below_conduction_band_eV": 4.51}, {"charges": "-1/-2", "above_valence_band_eV": 5.69, "below_conduction_band_eV": 3.36}]}, "ground_state": {"method": "r²SCAN", "program": "our DFT code", "energy_above_hull_meV_per_atom": 0, "magnetic_order": "none"}, "notes_on_the_results": {"notes": ["VASP then ran DD-RSH-CAM on five of the defect's structures and on the perfect cell, with the atoms held. Those are the states that were stable in r²SCAN or might become so, and the hybrid hasn't tested any other charge. The valence-band top is the perfect cell's highest level, moved by r²SCAN's step from its k-point to the true top, and the gap of 9.1 eV is DD-RSH-CAM's by our DFT code. DD-RSH-CAM's share of exact exchange falls from 100% at short range to 32% at long range, which is the inverse of the crystal's electronic permittivity, and is half way between at 0.3 Å.", "As the Fermi level rises through the gap, the defect's charge goes from +2 to +1, then 0, then −1, then −2. (+2/+1) lies 1.86 eV above the valence-band top and 7.20 eV below the conduction-band bottom. (+1/0) lies 2.29 eV above the valence-band top and 6.76 eV below the conduction-band bottom. (0/−1) lies 4.54 eV above the valence-band top and 4.51 eV below the conduction-band bottom. (−1/−2) lies 5.69 eV above the valence-band top and 3.36 eV below the conduction-band bottom.", "Counting from the valence-band top, the study from r²SCAN's energies, in HSE06's gap of 7.0 eV, has (+2/+1) at 0.32 eV; (+1/0) at 1.11 eV; (0/−1) at 3.24 eV; (−1/−2) at 3.87 eV. That puts (+2/+1) 6.68 eV, (+1/0) 5.89 eV, (0/−1) 3.76 eV and (−1/−2) 3.13 eV below HSE06's conduction-band bottom.", "At a charge of −2, it has 1 P at 1.70 Å and 1 Ba at 2.54 Å. At a charge of −1, with one unpaired electron and 79% of the atoms' spin on one O, it has 6 O at 2.24 to 2.73 Å, 2 P at 2.52 Å and 2 Ba at 2.73 Å. At a charge of 0, it has 1 O at 1.51 Å. At a charge of +1, with one unpaired electron and 69% of the atoms' spin on one O, it has 1 O at 1.39 Å. At a charge of +2, it has 2 O at 1.41 to 1.53 Å.", "At a charge of +1, DD-RSH-CAM leaves a force of 3.1 eV/Å, net of any in the perfect cell, on an atom, so that state might gain up to some tenths of an eV by relaxing.", "In the study in r²SCAN, the last hole at a charge of +2 is bound hardly more deeply, if at all, than one that traps itself in the perfect crystal, which gains 0.87 eV with its self-interaction avoided. So it may belong or pass to the host, and that charge may not be stable. In our tests on nine oxides of Zn, Cd or main-group metals, DD-RSH-CAM's gap was always wider than the measured one, by 0.7 eV on average. So this gap may be too wide, and levels may lie nearer one edge or both than is given."]}, "run_times": {"this_property": ["Our DFT code, r²SCAN DFPT permittivity and Born charges with their ground state (13 atoms, 4×4×4 k-mesh, further k-points of its own for the field's response): 9 s on 16 vCPUs (AMD EPYC).", "Our DFT code, RPA@r²SCAN dielectric matrix at one q-point with its ground state (13 atoms, 4 k-points, 799 empty bands, 150 eV screening cutoff): 12 s on 16 vCPUs (AMD EPYC).", "Our DFT code, DD-RSH-CAM single point (13 atoms, 36 k-points): 22 s on 16 vCPUs (AMD EPYC).", "Our DFT code, DD-RSH-CAM's screened stand-in single point with band energies (13 atoms, 36 k-points, bands at 4 k-points): 52 s on 16 vCPUs (AMD EPYC).", "Our DFT code, r²SCAN single point (13 atoms, 4×4×4 k-mesh): 9 s on 4 vCPUs (AMD EPYC).", "Our DFT code, HSE06 single point with band energies (13 atoms, 36 k-points, bands at 4 k-points): 43 s on 16 vCPUs (AMD EPYC).", "Our DFT code, r²SCAN single point with band energies (13 atoms, 108 k-points, bands at 4 k-points): 7 s on 4 vCPUs (AMD EPYC).", "Our DFT code, r²SCAN DFPT Γ-point phonons, permittivity and Born charges with their ground state (13 atoms, 4×4×4 k-mesh, further k-points of its own for the field's response): 19 s on 16 vCPUs (AMD EPYC).", "pydefect, finite-size charge corrections, 19 runs: 2 to 3 s each on 4 vCPUs, summing to 45 s.", "Its runs, timed or not, include those on the perfect crystal, and the semilocal search for the defect's structures."]}}